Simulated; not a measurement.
{"formula": "LuN", "space_group": "Fm-3m", "property": "the gap in a hybrid that is tuned to an exact condition in this crystal", "method": {"name": "an optimally tuned hybrid, starting from the crystal as relaxed in r²SCAN", "program": "Our DFT code; Quantum ESPRESSO 7.5 and the patched development version 8.0dev_s227 for the tuning; Wannier90 4.0.3", "run_in": "an optimally tuned hybrid with spin–orbit coupling", "in_general": "It is a PBE-based variant of Wing et al.'s hybrid (arXiv:2012.03278). Exact exchange has a share 1/ε∞ at long range. At short range it is tuned until removing an electron from a valence Wannier function costs its level's depth. Elements beyond Ni bring spin–orbit coupling. On 16 simple solids' measured cells, ours missed measured gaps by 0.13 eV on average, 0.4 at worst, allowing for omitted zero-point motion. Quantum ESPRESSO gives the energies, Wannier90 the function, pydefect the images' term and our DFT code the bands. Our own scripts find the share and the function's level and spread, and take spin–orbit coupling and off-mesh edges from a simpler hybrid.", "caveats": ["With r²SCAN's permittivity in place of a hybrid's, this version's gaps lay 0.1 eV under the published method's on average in 16 solids, and 0.3 eV under at most."]}, "notes": ["The share at short range was tuned on a Wannier function of the topmost isolated valence bands (3 per formula unit), the one whose mean level was highest in a first trial. Its centre is at N, and its spread is 1.87 Å².", "None of the solids behind this hybrid's stated error has an element beyond Ba, so its error here may be larger."], "values": {"band_gap_by_the_optimally_tuned_hybrid_in_eV": 0.63, "excess_of_the_least_direct_gap_over_the_band_gap_by_the_optimally_tuned_hybrid_in_eV": 0.62, "tuned_share_of_exact_exchange_at_short_range_in_%": 17.7, "spread_of_the_Wannier_function_that_it's_tuned_on_in_Å²": 1.87}, "structure": {"cell": {"a": 4.737}, "sites": [["Lu", "4a", 0, 0, 0], ["N", "4b", 0.5, 0.5, 0.5]], "relaxed_in": "r²SCAN", "starting_structure": "a measured one from the Crystallography Open Database"}, "notes_on_the_results": {"notes": ["The crystal as relaxed in r²SCAN was calculated, with no atom moved, in a hybrid based on PBE whose share of exact exchange changes smoothly with the distance between electrons, from one value to another, and is half-way at 1.3 Å. That distance, set by a range parameter of 0.2 per bohr, is held fixed. Quantum ESPRESSO and Wannier90 tuned the share, and our DFT code gave the bands. In the tuning alone, Lu's filled 4f shell was held in the core.", "At long range the share is 9.3%, the inverse of the electronic permittivity, which by perturbation theory in r²SCAN is 10.8.", "In exact theory, taking an electron out of the highest filled level costs just that level's depth. A solid's bands are too spread out to show whether a hybrid obeys this, so it is asked of the function. In a cell of 32 atoms, with 0.26 eV added for the hole's periodic images, taking the electron out cost 0.02 eV more than the depth at a share of 17%, and 0.18 eV less than the depth at a share of 24%. A straight line through those gives the tuned share, 17.7%. An error of a tenth in the images' term would move that by 0.9 points.", "Band gap in the tuned hybrid, with spin–orbit coupling: 0.63 eV, indirect, from Γ to X. The least direct gap is 1.25 eV, at X. Without the coupling the band gap is 0.68 eV."]}, "run_times": {"this_calculation": ["Our DFT code, r²SCAN DFPT permittivity and Born charges with their ground state (2 atoms, 9×9×9 k-mesh, 14×14×14 k-mesh for the density and further k-points of its own for the field's response): 10 s on 4 vCPUs (Intel Xeon).", "pydefect, image-charge correction: 2 s on 4 vCPUs (Intel Xeon).", "Our DFT code, PBE-based global hybrid single point (2 atoms, 8×8×8 k-mesh): 5 s on 16 vCPUs (Intel Xeon).", "Our DFT code, range-separated hybrid single point (2 atoms, 8×8×8 k-mesh): 6 s on 16 vCPUs (Intel Xeon).", "Our DFT code, r²SCAN+SOC single point with band energies (2 atoms, 432 k-points, with a search for the band edges over many further k-points): 6 s on 4 vCPUs (Intel Xeon).", "Our DFT code, PBE-based global hybrid+SOC single point (2 atoms, 8×8×8 k-mesh): 23 s on 16 vCPUs (AMD EPYC)."]}}